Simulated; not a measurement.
{"formula": "CoSc2IrO8", "space_group": "Cmmm", "property": "magnetic ground state among collinear orders", "method": {"name": "r²SCAN+U (U = 2.3 eV on Co)", "program": "dft", "known_error": "On oxides and halides with a U in our tests, it told rightly whether a magnet has a net moment or is an antiferromagnet in 158 of 184, missed measured ordered moments by 0.3 μB on average, and gave an order to 10 of 11 that really have none. Its competing phases and elements may have used any of our builds. Put on one zero, their energies agreed within 0.13 meV per atom in nine of ten, but about one magnetic run in fifty ended in another state."}, "notes": ["The moments are spins alone, and a site's is that within a sphere whose radius is about 0.4 of its atom's shortest bond. That holds only a third to three quarters of a 4d or 5d ion's spin.", "A label such as O1 counts that element's sites, in the structure's order.", "The values with spin–orbit coupling rest on a further run, with no atom moved and the spins started along c. All the others leave it out.", "Moments that are too large can reverse the polarisation's sign, as they do in iron.", "The magnetic orders were compared without spin–orbit coupling, which is strong on Ir, and can change which is lowest."], "caution": "Some of these results are doubtful; see the notes after them.", "structure": {"cell": {"a": 6.407, "b": 6.72, "c": 6.303}, "sites": [["Co", "2a", 0, 0, 0], ["Sc", "4l", 0, 0.5, 0.2433], ["Ir", "2d", 0, 0, 0.5], ["O", "4g", 0.2845, 0, 0], ["O", "4h", 0.2931, 0, 0.5], ["O", "8n", 0, 0.1867, 0.2738]], "relaxed_in": "r²SCAN+U (U = 2.3 eV on Co)", "starting_structure": "a calculated one from the Alexandria database"}, "values": {"magnetic_order": "ferrimagnetic", "kind_of_order_is_decided_in_this_method": true, "net_moment_μB_per_formula_unit": 1.98, "magnetisation_T": 0.17, "site_moments_μB": {"Co": 2.78, "Ir": -0.66, "O1": 0.14, "O2": -0.05, "O3": -0.06}, "spin_polarisation_at_fermi_level_percent": -89, "with_spin_orbit": {"sizes_of_spin_moments_μB": {"Co": 2.77, "Ir": 0.58}, "net_spin_moment_μB_per_formula_unit": 2.17}, "without_it_on_the_same_k_points": {"sizes_of_spin_moments_μB": {"Co": 2.78, "Ir": 0.66}, "net_spin_moment_μB_per_formula_unit": 2.0}, "list_of_orders": [{"order": "parallel spins on Co with Ir opposed", "energy_meV_per_magnetic_atom": 0}, {"order": "spins opposed in half of the Co–Co pairs at 4.64 Å and none at 6.30 Å", "energy_meV_per_magnetic_atom": 12.5}, {"order": "spins opposed in all of the Co–Co pairs at 4.64 Å and none at 6.30 Å", "energy_meV_per_magnetic_atom": 16.2}, {"order": "parallel spins on Co with Ir opposed (0.7 μB on only half of the Ir)", "energy_meV_per_magnetic_atom": 28}]}, "ground_state": {"method": "r²SCAN+U", "program": "dft", "energy_above_hull_meV_per_atom": 95}, "notes_on_the_results": {"notes": ["By their coarse meshes of k-points, the list's energies can be several meV off.", "The polarisation is averaged over about 0.1 eV, and is negative since it favours the minority spin.", "Spins are opposed in all of the Co–Ir pairs at 3.15 Å.", "This is the lowest state found from 12 collinear starts. The list's distances and energies, per Co or Ir atom, are from rougher runs with fewer k-points, on the structure relaxed from parallel spins. With the full k-points, and relaxed only where that promised a gain, the best other state whose large spins aren't parallel lies 12.2 meV per Co or Ir atom higher. The list leaves out further states, from +44 up.", "The electrons with a U may settle in several states, and this is the lowest that a search found in this cell. A run that starts from free atoms' orbitals, with high parallel spins, ends instead in another metallic state. That lies 8 meV per atom above the lowest state that a search of the orbitals finds, with both on a starting guess that a learned potential had relaxed and DFT hadn't.", "It isn't a half-metal: the majority spin has a gap of 0.11 eV, but the Fermi level lies 0.06 eV below it.", "The crystal comes out as a metal with its U, which suits insulators: a U favours moments, and an order of charges or orbitals that would open a gap can be missed.", "Spin–orbit coupling takes the ground state's density of states at the Fermi level from 0.26 to 0.32 per eV per atom."]}}